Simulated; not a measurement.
{"formula": "La4P3Te", "space_group": "P6_3/mmc", "property": "Bader charges", "method": {"name": "r²SCAN+rVV10, with Bader's analysis of the density", "program": "our DFT code", "known_error": "In our tests on over 100 crystals, our DFT code's and VASP's mean charges of an element differed by 0.01 e in the median, and by about 0.3 e at most, in perchlorates, where our DFT code's match a calculation with all the electrons."}, "notes": ["A Bader charge is not an oxidation state: in a salt it's usually smaller, and in an alloy it also counts how the atoms share the space.", "Our own script averages the atoms' charges, and gives any maximum of the density on a bond between two like atoms of a non-metal or metalloid to those atoms.", "Electrons between the atoms, as in an electride, count as an atom's unless the density has a maximum there.", "The values leave out spin–orbit coupling."], "values": {"mean_charges_e": {"La": 1.65, "P": -1.78, "Te": -1.28}, "mean_basin_volumes_Å3": {"La": 23.0, "P": 33.0, "Te": 42.6}}, "structure": {"cell": {"a": 4.319, "c": 28.902}, "sites": [["La", "4e", 0, 0, 0.174], ["La", "4f", "1/3", "2/3", 0.0579], ["P", "2a", 0, 0, 0], ["P", "4f", "1/3", "2/3", 0.6207], ["Te", "2c", "1/3", "2/3", 0.25]], "relaxed_in": "r²SCAN+rVV10", "starting_structure": "a calculated one from the Alexandria database"}, "ground_state": {"method": "r²SCAN+rVV10", "program": "our DFT code", "energy_above_hull_meV_per_atom": 7, "magnetic_order": "none"}, "run_times": {"this_property": ["Our DFT code, r²SCAN+rVV10 single point with Bader charges (16 atoms, 288 k-points): 20 s on 16 vCPUs (AMD EPYC)."]}}